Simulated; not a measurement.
{"formula": "LuBiO3", "space_group": "Pnma", "property": "surface energy and band edges", "of": {"face": "(0 0 1)", "termination": "2 O, with O at 0.17 Å beneath it as cut"}, "method": {"name": "r²SCAN on a slab, with HSE06 for the band edges that are marked so", "program": "dft", "known_error": "In our tests on ten faces, ionisation energies were on average 0.4 eV off in HSE06 and 0.8 in r²SCAN, and up to 1.1 and 1.7 too low (MgO), and seven faces' affinities 0.3 and 0.4 eV off on average, and up to 0.9 and 1.2; the surface energy is untested."}, "notes": ["The band edges are the crystal's own, and leave out the face's states in the gap.", "The slab is bare and stoichiometric. A learned potential (PET-OMat) chose its cut and starting positions, from which r²SCAN relaxed it, with its middle held. A reconstruction may have been missed.", "The remaining notes are on the crystal's structure and ground state.", "With spin–orbit coupling a gap in r²SCAN is usually too narrow, so it needn't be nearer the real one than the gap without."], "values": {"surface_energy_J_per_m2": 0.95, "ionisation_energy_eV": 5.05, "electron_affinity_eV": 1.7, "ionisation_energy_hse06_eV": 5.42, "electron_affinity_hse06_eV": 1.46, "gap_at_face_eV": 2.61, "empty_surface_states_below_conduction_bottom_eV": 0.73, "tensile_surface_stress_averaged_over_directions_N_per_m": 1.4, "outer_atoms_move_out_from_slab_middle_A": {"O": -0.16}}, "structure": {"cell": {"a": 6.122, "b": 8.282, "c": 5.682}, "sites": [["Lu", "4a", 0, 0, 0], ["Bi", "4c", 0.0333, 0.25, 0.4878], ["O", "4c", 0.4537, 0.25, 0.639], ["O", "8d", 0.1827, 0.5635, 0.6689]], "relaxed_in": "r²SCAN", "starting_structure": "a calculated one from the Open Quantum Materials Database", "slab": {"atoms": 60, "thickness_A": 17.0, "surface_cell": {"a": 6.12, "b": 8.28, "gamma": 90.0}}}, "ground_state": {"method": "r²SCAN", "program": "dft", "energy_above_hull_meV_per_atom": 35, "magnetic_order": "none"}, "notes_on_the_results": {"notes": ["The cut breaks 7.9 Lu–O (2.25 Å) and 3.9 Bi–O (2.18 Å) bonds per nm², besides 7.9 Bi–O (2.95 Å) contacts, for the two new faces together.", "The values leave out spin–orbit coupling, which takes the crystal's gap from 3.34 to 2.88 eV, and can move both band edges.", "The remaining notes are on the crystal's structure and ground state.", "Without spin–orbit coupling, a wide gap in r²SCAN of an oxide of Bi is typically within about 10% of the measured edge of absorption."]}, "run_times": {"this_property": ["The learned potential PET-OMat, first guess at the structure, which DFT may not use (20 atoms): 12 s on 4 vCPUs (Intel Xeon).", "The learned potential PET-OMat, screening and relaxations of candidate slabs, 3 runs (at most 128 atoms): from 71 s (1 face) to 9.6 min (13 faces) on 16 vCPUs (AMD EPYC), summing to 12 min.", "r²SCAN relaxation in a fixed cell, 6 runs (cell with vacuum): from 2.4 min (40 atoms, 6 k-points, 6 steps) to 6.2 min (60 atoms, 6 k-points, 6 steps) on 16 vCPUs (AMD EPYC), summing to 22 min.", "r²SCAN single point, 8 runs: from 20 s (20 atoms, 48 k-points) to 2.9 min (40 atoms, 12 k-points, cell with vacuum) on 4 vCPUs, summing to 11 min.", "r²SCAN single point, 4 runs (cell with vacuum): from 48 s (40 atoms, 16 k-points) to 1.7 min (60 atoms, 12 k-points) on 16 vCPUs, summing to 5.2 min.", "r²SCAN single point with band energies, 3 runs (60 atoms, cell with vacuum): from 4.1 min (12 k-points, bands at 16 k-points) to 9.4 min (16 k-points, bands at 22 k-points) on 16 vCPUs, summing to 20 min.", "r²SCAN single point with band energies, 2 runs (20 atoms, 24 k-points, bands at 1 k-point): 14 to 15 s each on 4 vCPUs (Intel Xeon).", "HSE06 single point with band energies (20 atoms, 24 k-points, bands at 3 k-points): 52 s on 16 vCPUs (AMD EPYC).", "HSE06 single point, 3 runs (40 atoms, cell with vacuum): from 7.4 min (4 k-points) to 11 min (6 k-points) on 16 vCPUs, summing to 27 min.", "Together these used 24 vCPU-hours.", "These runs were for 3 cuts of its faces together."]}}